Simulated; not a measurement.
{"formula": "Nb2Cr4Si5", "space_group": "Ibam", "property": "Bader charges", "method": {"name": "r²SCAN, with Bader's analysis of the density", "program": "our DFT code", "known_error": "In our tests on over 100 crystals, our DFT code's and VASP's mean charges of an element differed by 0.01 e in the median, and by about 0.3 e at most, in perchlorates, where our DFT code's match a calculation with all the electrons."}, "notes": ["Sites are numbered by element in the order of the structure's list, and are given only where an element's atoms differ by 0.05 e or more.", "A Bader charge is not an oxidation state: in a salt it's usually smaller, and in an alloy it also counts how the atoms share the space.", "Our own script averages the atoms' charges, and gives any maximum of the density on a bond between two like atoms of a non-metal or metalloid to those atoms.", "Electrons between the atoms, as in an electride, count as an atom's unless the density has a maximum there.", "The remaining notes are on the crystal's structure and ground state.", "r²SCAN can give a metal moments that are too large, or that the real one lacks, and can choose the wrong order."], "caution": "The crystal's structure or ground state is in some doubt; see the notes after the results.", "structure": {"cell": {"a": 7.502, "b": 15.818, "c": 4.86}, "sites": [["Nb", "8j", 0.1211, 0.1423, 0], ["Cr", "8g", 0, 0.3085, 0.25], ["Cr", "8j", 0.2445, 0.4388, 0], ["Si", "4a", 0, 0, 0.25], ["Si", "8j", 0.0786, 0.564, 0], ["Si", "8j", 0.2065, 0.7876, 0]], "relaxed_in": "r²SCAN", "starting_structure": "a calculated one from the Materials Project"}, "values": {"mean_charges_e": {"Nb": 0.98, "Cr": 0.48, "Si": -0.77}, "charges_of_unlike_sites_e": {"Si1": -0.84, "Si2": -0.56, "Si3": -0.95}, "mean_basin_volumes_Å3": {"Nb": 13.7, "Cr": 10.6, "Si": 14.9}}, "ground_state": {"method": "r²SCAN", "program": "our DFT code", "energy_above_hull_meV_per_atom": 0, "magnetic_order": "antiferromagnetic"}, "notes_on_the_results": {"notes": ["The remaining notes are on the crystal's structure and ground state.", "One compound that might be among its lowest competing phases, Nb₃Cr₈Si₈ (from the Materials Project, space group Pnma, with 76 atoms in its primitive cell), went uncalculated, so the energy above the hull may be too low.", "In its magnetic order, a distortion strains the crystal by up to 0.2% and shifts atoms by up to 0.04 Å, which is averaged out in the structure that is given."]}, "run_times": {"this_property": ["Our DFT code, r²SCAN single point with Bader charges (22 atoms, 320 k-points, spin-polarised): 6.3 min on 16 vCPUs (AMD EPYC)."]}}